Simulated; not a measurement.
{"formula": "Sc2Zn3In3", "space_group": "P-6m2", "property": "orbital make-up of the electronic states", "method": {"name": "r²SCAN, with Löwdin's projections of the states", "program": "our DFT code", "known_error": "In our tests on 61 crystals, our DFT code and VASP agreed within 0.05 eV on a centre and 1 point on a share nine times in ten, but another choice of orbitals often changes a share by 10 to 60% of itself, and typically moves a centre by 0.1 eV, or by 0.3 for an early metal's d and 0.7 for a metal's p."}, "notes": ["Our DFT code projects the states on free atoms' orbitals, made orthogonal by Löwdin's method, and our own script averages over energy, so counts and shares are approximate.", "A shell's centre is the mean energy of the middle 80% of its filled states, over all its element's atoms, and its marks are the means around their 10% and 90% points. Its count includes its share of the bonds, so a formally empty shell has one too.", "In our tests against measurement (in arXiv:1505.05245 and arXiv:2007.11150), r²SCAN put the d states of Zn and Cd 1.6 to 3.2 eV too high.", "Energies are from the Fermi level, and states are counted down to −17 eV. A shell may have gaps between its marks, so its centre is a mean and needn't be a level. Weight in a distant band can pull a mark far out, and the centre too.", "Densities of states are of both spins, and are converged to about 5%, except beside narrow peaks and in dips. Those at the Fermi level are averaged over about 0.1 eV, so beside a steep edge they take in its tail.", "The rest of the states lies in shells that aren't named, such as most elements' outer s, or in no orbital, as between the atoms. Most metals' empty p shells aren't projected on, so their neighbours' counts and shares take in part of that weight.", "The d shell of Sc is wide enough to take in part of the neighbours' states, so its weight in the filled states and at the Fermi level can be too high.", "These states are calculated without spin–orbit coupling, which would split In 5p."], "values": {"filled_shells": {"Sc 3d": {"electrons_per_atom": 2.2, "centre_eV": -1.79, "lower_mark_eV": -5.3, "upper_mark_eV": -0.3}, "Zn 3d": {"electrons_per_atom": 10.0, "centre_eV": -7.56, "lower_mark_eV": -7.8, "upper_mark_eV": -7.3}, "In 5s": {"electrons_per_atom": 1.2, "centre_eV": -6.06, "lower_mark_eV": -9.1, "upper_mark_eV": -2.2}, "In 5p": {"electrons_per_atom": 2.7, "centre_eV": -3.35, "lower_mark_eV": -7.4, "upper_mark_eV": -0.8}}, "states_at_the_fermi_level_per_eV_per_atom": 0.38, "mean_states_per_eV_per_atom_in_ranges_from_the_fermi_level": {"−1.5 to 0 eV": 0.43, "−0.3 to 0 eV": 0.39, "0 to 0.3 eV": 0.46, "0 to 1.5 eV": 0.54}, "shares_at_the_fermi_level_percent": {"Sc 3d": 49, "In 5p": 27, "In 5s": 5, "Zn 3d": 1, "the rest": 17}, "states_at_the_fermi_level_per_eV_per_atom_of_its_element": {"Sc 3d": 0.75, "Zn 3d": 0.008, "In 5s": 0.054, "In 5p": 0.28}}, "structure": {"cell": {"a": 6.242, "c": 4.622}, "sites": [["Sc", "1a", 0, 0, 0], ["Sc", "1d", "1/3", "2/3", 0.5], ["Zn", "3j", 0.4901, 0.5099, 0], ["In", "3k", 0.8275, 0.1725, 0.5]], "relaxed_in": "r²SCAN", "starting_structure": "a calculated one from the Open Quantum Materials Database"}, "ground_state": {"method": "r²SCAN", "program": "our DFT code", "energy_above_hull_meV_per_atom": 92, "magnetic_order": "none"}, "notes_on_the_results": {"notes": ["Within 1.5 eV of the Fermi level the density of states, per eV and atom and averaged over about 0.1 eV, is highest (1.30) at +1.45 eV. Within 1.5 eV of the Fermi level it is lowest (0.24) at +0.90 eV."]}, "run_times": {"this_property": ["Our DFT code, r²SCAN single point with density of states (8 atoms, 392 k-points, 2,016-point k-mesh for the density of states): 2.2 min on 4 vCPUs (Intel Xeon)."]}}